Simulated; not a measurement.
{"formula": "Rb2PbPuTe4", "space_group": "P2/m", "property": "Bader charges", "method": {"name": "r²SCAN+rVV10, with Bader's analysis of the density", "program": "our DFT code", "known_error": "In our tests on over 100 crystals, our DFT code's and VASP's mean charges of an element differed by 0.01 e in the median, and by about 0.3 e at most, in perchlorates, where our DFT code's match a calculation with all the electrons."}, "notes": ["Sites are numbered by element in the order of the structure's list, and are given only where an element's atoms differ by 0.05 e or more.", "A Bader charge is not an oxidation state: in a salt it's usually smaller, and in an alloy it also counts how the atoms share the space.", "Our own script averages the atoms' charges, and gives any maximum of the density on a bond between two like atoms of a non-metal or metalloid to those atoms.", "The values leave out spin–orbit coupling.", "The remaining notes are on the crystal's structure and ground state.", "A partly filled 5f shell has several states in r²SCAN, and a calculation can end in one that is up to 0.1 eV per atom above the lowest, with another gap and another ranking of the magnetic orders.", "The ground state's two gaps alone don't show whether spin–orbit coupling has inverted the bands.", "Without spin–orbit coupling, the gap in r²SCAN+rVV10 of a compound of Pb, Bi or Po can be far wider than the real one, as it is in PbTe and Bi₂Te₃.", "r²SCAN+rVV10 can choose the wrong magnetic order, or give one to a crystal that really has none."], "caution": "The crystal's structure or ground state is in some doubt; see the notes after the results.", "structure": {"cell": {"a": 8.028, "b": 4.632, "c": 8.744, "beta": 107.52}, "sites": [["Rb", "1a", 0, 0, 0], ["Rb", "1e", 0.5, 0.5, 0], ["Pb", "1f", 0, 0.5, 0.5], ["Pu", "1g", 0.5, 0, 0.5], ["Te", "2m", 0.2531, 0, 0.7047], ["Te", "2n", 0.2798, 0.5, 0.2998]], "relaxed_in": "r²SCAN+rVV10", "starting_structure": "a calculated one from the Alexandria database"}, "values": {"mean_charges_e": {"Rb": 0.78, "Pb": 0.79, "Pu": 1.65, "Te": -1.0}, "charges_of_unlike_sites_e": {"Te1": -0.96, "Te2": -1.03}, "mean_basin_volumes_Å3": {"Rb": 30.4, "Pb": 27.9, "Pu": 22.7, "Te": 49.6}}, "ground_state": {"method": "r²SCAN+rVV10", "program": "our DFT code", "energy_above_hull_meV_per_atom": 29, "magnetic_order": "antiferromagnetic"}, "notes_on_the_results": {"notes": ["The remaining notes are on the crystal's structure and ground state.", "The ground state's moments on plutonium are the spins alone, without the orbital moments that spin–orbit coupling brings. The real moments on plutonium, and their order, may be quite different, or they may vanish."]}, "run_times": {"this_property": ["Our DFT code, r²SCAN+rVV10 single point with Bader charges (16 atoms, 64 k-points, spin-polarised): 12 min on 16 vCPUs (Intel Xeon)."]}}